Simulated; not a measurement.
{"formula": "InGa4Te7", "space_group": "Pmn2_1", "property": "band gap", "method": {"name": "HSE06, without phonons or spin–orbit coupling", "program": "dft", "known_error": "We have no test on such magnets, and in our tests on 44 magnetic insulators of 3d metals HSE06 missed the measured gap by 0.7 eV on average."}, "notes": ["Whether the gap is direct is judged in the zone of the magnetic cell, which is twice as large as the crystal's primitive cell and folds its bands.", "Spin–orbit coupling, which is left out, may narrow or close this gap.", "In our tests on 257 tellurides, it took 0.2 eV off the gap in the median, and up to 0.6.", "HSE06 with spin–orbit coupling isn't set up here for magnets.", "The remaining notes are on the crystal's structure and ground state.", "The ground state's band edges weren't searched for again with spin–orbit coupling, so its gap with that may be too wide. The ground state's two gaps alone don't show whether spin–orbit coupling has inverted the bands.", "r²SCAN+rVV10 can choose the wrong magnetic order, or give one to a crystal that really has none."], "structure": {"cell": {"a": 16.838, "b": 6.963, "c": 6.814}, "sites": [["In", "2a", 0, 0.071, 0], ["Ga", "4b", 0.1232, 0.644, 0.1782], ["Ga", "4b", 0.2484, 0.8425, 0.6856], ["Te", "2a", 0, 0.8136, 0.3428], ["Te", "4b", 0.1116, 0.7123, 0.8038], ["Te", "4b", 0.1151, 0.29, 0.3005], ["Te", "4b", 0.2408, 0.2073, 0.797]], "relaxed_in": "r²SCAN+rVV10", "starting_structure": "a calculated one from the Alexandria database"}, "values": {"band_gap_eV": 0.45, "gap_type": "indirect", "least_direct_gap_eV": 0.57, "band_gap_with_spin_orbit_eV": null, "sizes_of_the_largest_moments_within_atomic_spheres_μB": {"In": 0.2}}, "ground_state": {"method": "r²SCAN+rVV10", "program": "dft", "energy_above_hull_meV_per_atom": 77, "band_gap_eV": 0.21, "band_gap_with_spin_orbit_eV": 0.11, "magnetic_order": "antiferromagnetic"}, "run_times": {"this_property": ["HSE06 single point with band energies (48 atoms, 4 k-points, bands at 3 k-points, spin-polarised): 3.1 min on 32 vCPUs (AMD EPYC)."]}}